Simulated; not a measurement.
{"fragment": "tmeda", "formula": "C6H16N2", "covered_by": "Si*, 24 in the cell, or 15.4 a nm²", "abbreviations": {"tmeda": "tetramethylethylenediamine, C6H16N2"}, "face": "CoSi(100)", "about": "Part of a network of reactions for the thermal atomic layer deposition of CoSi on itself. The slab was cut from the crystal at rev-vdW-DF2's lattice (a = 4.419 Å), and is 7.5 Å thick, with its lowest 50% of atoms held and Co and Si outermost. In rev-vdW-DF2 it had the lowest surface energy, by only 1 to 3%, of 29 endings of 6 low-index faces that aren't polar, each in its smallest cell, at chemical potentials midway between those of the film's equilibria with its two neighbouring solids. In rev-vdW-DF2's tests of this slab with Cl, CO and an adatom, a finer k-mesh than the energies' moved an energy of adsorption by up to 0.008 eV (0.5%), a wider cell (where the site was the same) by 0.005 eV (0.3%), and more held layers by 0.01 eV (0.7%), where the percentages are of those energies' mean size. The clean slab has no moment in rev-vdW-DF2, but r²SCAN+rVV10 has a magnetic state that is 20 meV an atom lower, which isn't used.", "method": "Plane-wave PAW DFT in our DFT code. rev-vdW-DF2 made the structures and vibrations, from starts that learned potentials proposed, and r²SCAN+rVV10, optB88-vdW and RPBE are single points on those structures. optB88-vdW is close kin to rev-vdW-DF2, so their agreement shows little. RPBE has no dispersion, so it binds large fragments too weakly, to the slab and to each other. A star marks what is adsorbed. Energies are electronic, with no zero-point energy unless they say so. PET-MAD ran with D3 dispersion. The slab is Co64Si64, with its lowest 64 atoms held, in a cell of 1.56 nm² by 27.5 Å, with a dipole correction. Its k-mesh is 2×2 shifted for structures and 2×2 shifted for energies, which are extrapolated from a Gaussian smearing of 0.2 eV. Each energy had a search for lower electronic states. rev-vdW-DF2's also tested for a magnet, and the other methods have spin only where it found one. In a bond or a structure the slab's atoms are marked (s) and the layer's (l), and z is from the slab's highest atom under the layer alone. Atoms count as bonded within 1.22 times the sum of their covalent radii plus 0.1 Å, and hollows of different stacking aren't told apart. Wavenumbers are with the slab held still, so by the reduced mass the stretch of a bond to one of its atoms is too low, by up to about half where that atom is much the lighter. The layer is held still too, so the stretch of a heavy atom's bond to one of its light atoms can be several times too low. The layer serves as the surface. Its atoms stay near their places in the lowest arrangement found in which all touch the slab, and none of the slab's moves by over about 1.8 Å. Each energy is taken against that layer alone. Whatever the equation names is added to the whole layer. Whether such a layer would form, or last at a process's temperature, isn't tested here.", "the_layer_alone_in_rev-vdW-DF2": {"copies_by_their_bonds": {"Si to 1 Co and 1 Si": 12, "Si to 1 Co and 2 Si": 6, "Si to 1 Co": 4, "Si to 2 Co and 2 Si": 2}, "contacts_of_bonding_length_between_copies": {"Si–Si": 36}}, "known_errors": ["Against 9 binding energies of H, O and small molecules on Ru, Rh and Ir, derived from measurements, the mean absolute error was 0.33 eV (29% of the mean size) in rev-vdW-DF2, 0.49 (43%) in r²SCAN+rVV10, 0.33 (29%) in optB88-vdW and 0.29 (25%) in RPBE. In rev-vdW-DF2, all of them were too strong. RPBE's error is mostly that of NH₃ and two alkanes, which it binds too weakly or not at all. In rev-vdW-DF2, 7 differences between them of over 0.2 eV (0.61 on average) were 25% off, and 100% had the right sign. So rev-vdW-DF2 missed our pass mark (0.2 eV and 25%, with differences under 50% off and 85% right in sign). Trends between faces are barely tested. No measured case had a halogen, a precursor or a large ligand, or was on Mo or a compound.", "That check is of clean faces. Among spectators only two values were checked, water's binding among O on Ru and CO's barrier to burning among O on Rh (with 0.44 of a layer, against the measured 0.5), and the mean absolute error was 0.18 eV (20% of the mean size) in rev-vdW-DF2, 0.33 (37%) in r²SCAN+rVV10, 0.18 (21%) in optB88-vdW and 0.27 (30%) in RPBE. These are too few for a pass.", "A lower arrangement may exist. A fragment that is no step's reactant has seldom had such a start.", "Of 161 random states and tops on covered faces, a search twice as long from another seed found one lower by over 0.1 eV for 29 (18%), by 1.12 eV at most, and only a higher one for 25. It found one for 1 of the 2 that had none.", "In 14 random cases with no spin in the narrower cells, VASP's r²SCAN+rVV10 gave the saddles' heights over their two ends within 0.008 eV of this program's on average (1.0% of their mean size), and 0.04 eV at worst."], "search": "The learned potential PET-MAD relaxed 112 starts, and then 96 changes to the lowest. Another learned potential relaxed the lowest again, with more starts. DFT relaxed 4 of the proposed structures.", "reaction": "tmeda(g) → tmeda*", "its_energy_eV": {"covered": {"rev-vdW-DF2": -1.21, "r²SCAN+rVV10": -1.35, "optB88-vdW": -1.49, "RPBE": 0.32, "range": "1.81 eV, 166% of their mean size (0.28 eV without RPBE)", "signs": "differ, but only by RPBE's"}, "clean": {"rev-vdW-DF2": -2.02, "r²SCAN+rVV10": -2.29, "optB88-vdW": -2.11, "RPBE": -0.14}}, "rise_from_the_clean_face_eV": {"rev-vdW-DF2": 0.81, "r²SCAN+rVV10": 0.94, "optB88-vdW": 0.62, "RPBE": 0.46, "range": "0.48 eV, 68% of their mean size (0.32 eV without RPBE)", "signs": "agree"}, "in_rev-vdW-DF2": {"bonded": "N to 1 Si (×2)", "bonded_on_the_clean_face": "N to 1 Co (×2)", "bonds_to_the_slab_Å": {"N5–Si(l)": [2.21], "N16–Si(l)": [2.18]}, "own_bonds_Å": {"C1–N5": 1.47, "N5–C6": 1.48, "N5–C10": 1.48, "C10–C13": 1.53, "C13–N16": 1.49, "N16–C17": 1.49, "N16–C21": 1.48}, "bader_charge_e": 0.02, "bader_charges_e": {"C1": 0.3, "N5": -1.04, "C6": 0.28, "C10": 0.29, "C13": 0.28, "N16": -1.05, "C17": 0.26, "C21": 0.28}, "work_function_eV": {"the_layer_alone": 4.55, "with_it": 3.0}, "wavenumbers_cm-1": "66 74 92 115 141 160 186 193 222 243 253 274 283 298 304 343 409 437 446 488 506 780 790 839 965 979 1000 1013 1052 1054 1074 1084 1127 1135 1174 1178 1221 1231 1269 1308 1331 1379 1386 1393 1410 1414 1421 1424 1427 1432 1435 1444 1446 1449 1454 1461 2888 2899 2911 2915 2916 2920 2927 2958 2995 2995 3001 3005 3020 3031 3033 3034", "structure_Å": "C1 0.00 0.00 5.45; H2 0.20 0.13 6.53; H3 -0.97 0.44 5.19; H4 -0.05 -1.07 5.21; N5 1.07 0.61 4.64; C6 2.35 -0.11 4.85; H7 2.23 -1.16 4.55; H8 2.64 -0.05 5.91; H9 3.13 0.35 4.23; C10 1.29 2.05 4.92; H11 1.96 2.42 4.13; H12 1.82 2.15 5.89; C13 -0.01 2.86 4.94; H14 -0.47 2.81 5.94; H15 -0.73 2.44 4.22; N16 0.17 4.30 4.58; C17 -1.08 5.01 4.97; H18 -1.01 6.06 4.67; H19 -1.22 4.94 6.07; H20 -1.94 4.55 4.46; C21 1.31 4.90 5.31; H22 1.20 4.72 6.39; H23 2.26 4.47 4.95; H24 1.32 5.98 5.11; Si(l) 0.61 0.36 2.49; Si(l) 0.40 4.72 2.46"}, "notes": ["Some of the clean face's values are from a cell of another width."], "doubts": ["Some of these results are doubtful; see the notes after them."], "notes_on_the_results": {"doubts": ["tmeda* moves an atom of the slab or the layer by 1.25 Å, so it doesn't simply lie on the face as that was cut.", "In rev-vdW-DF2 1 of 4 starts of tmeda* didn't stay as they were. The lowest of those moved an atom of the surface by 1.6 Å, 0.05 eV below the given state, which may be short-lived.", "The layer itself may not last. In rev-vdW-DF2 a structure of it in which a copy rose out of contact with the slab lay 0.13 eV lower, and was set aside."]}, "run_times": ["a search for a fragment's layers with the learned potential PET-MAD (160 atoms): 7,965 s on 16 vCPUs (AMD EPYC).", "anneals by molecular dynamics, and relaxations with a learned potential, and not DFT (152 atoms): 107 s on one shared H100.", "relaxations with a learned potential, and not DFT, 2 runs (152 to 176 atoms): 2 to 46 s each on one shared H100.", "rev-vdW-DF2 relaxation of a slab in our DFT code, 9 runs (152 to 176 atoms): 182 to 739 s each on 16 vCPUs (AMD EPYC, Intel Xeon).", "rev-vdW-DF2 single point on a slab in our DFT code, with a search for lower electronic states, 5 runs (152 to 176 atoms): 63 to 1,423 s each on 16 vCPUs (AMD EPYC, Intel Xeon).", "a search for a fragment's poses with the learned potential PET-MAD (176 atoms): 1,607 s on 16 vCPUs (AMD EPYC).", "r²SCAN+rVV10 single point on a slab in our DFT code, with a search for lower electronic states, 2 runs (152 to 176 atoms): 353 to 882 s each on 16 vCPUs (AMD EPYC, Intel Xeon).", "optB88-vdW single point on a slab in our DFT code, with a search for lower electronic states, 2 runs (152 to 176 atoms): 55 to 94 s each on 16 vCPUs (AMD EPYC).", "RPBE single point on a slab in our DFT code, with a search for lower electronic states, 2 runs (152 to 176 atoms): 45 to 80 s each on 16 vCPUs (AMD EPYC).", "rev-vdW-DF2 force constants of an adsorbate by finite differences in our DFT code, 4 runs (176 atoms): 1,416 to 6,747 s each on 16 vCPUs (AMD EPYC, Intel Xeon)."]}